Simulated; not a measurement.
{"formula": "SrIn2TiF8", "space_group": "P2/m", "property": "effective masses", "method": {"name": "r²SCAN+U+rVV10 without spin–orbit coupling or phonons, as the bare bands' conductivity masses, averaged over each edge's carriers at 300 K", "program": "The DFT code and BoltzTraP2 26.3.1", "known_error": "We have no test on bands as narrow as its electrons', whose masses depend strongly on the functional and the U, and whose real carriers often hop as small polarons."}, "notes": ["A carrier's mass is the harmonic mean over directions.", "The distance to the next band is the least at one k-point, among the states within 0.1 eV of the edge.", "A density-of-states mass gives the effective density of states at 300 K, and can lie under the conductivity mass where a band isn't parabolic.", "Coordinates of k are in the reciprocal axes of the conventional cell.", "The remaining notes are on the crystal's structure and ground state.", "In our tests on five chlorides and bromides, the gap in r²SCAN with a U was up to 1.5 eV too narrow. We have tested no fluoride, whose gap may be several eV too narrow."], "caution": "The crystal's structure or ground state is in some doubt; see the notes after the results.", "values": {"electron_mass_mₑ": 3.5, "electron_masses_by_direction_mₑ": {"at 20° from the normal to the bc plane": 2.1, "at 20° from c": 4.8, "along b": 5.8}, "electron_density_of_states_mass_mₑ": 2.8, "effective_density_of_conduction_states_at_300_K_per_cm3": 1.1e+20, "conduction_bottom_at": "zone-boundary point k = (0.5, 0, 0)", "distance_to_the_next_conduction_band_eV": 0.0, "hole_mass_mₑ": 1.1, "hole_masses_by_direction_mₑ": {"along b": 0.65, "at 16° from the normal to the bc plane": 1.1, "at 16° from c": 4.8}, "hole_density_of_states_mass_mₑ": 1.4, "effective_density_of_valence_states_at_300_K_per_cm3": 4.2e+19, "valence_top_at": "zone-boundary point k = (0.5, 0, −0.5)", "distance_to_the_next_valence_band_eV": 1.28}, "structure": {"cell": {"a": 4.404, "b": 7.228, "c": 6.356, "beta": 94.03}, "sites": [["Sr", "1a", 0, 0, 0], ["In", "2l", 0.5, 0.2577, 0.5], ["Ti", "1b", 0, 0.5, 0], ["F", "2m", 0.4625, 0, 0.2362], ["F", "2n", 0.358, 0.5, 0.1664], ["F", "4o", 0.119, 0.3024, 0.8245]], "relaxed_in": "r²SCAN+U+rVV10 (U = 1.4 eV on Ti)", "starting_structure": "a calculated one from the Alexandria database"}, "ground_state": {"method": "r²SCAN+U+rVV10", "program": "dft", "energy_above_hull_meV_per_atom": 143, "magnetic_order": "none"}, "notes_on_the_results": {"notes": ["The remaining notes are on the crystal's structure and ground state.", "The crystal's strongest bonds, judged by their lengths, formed layers before its relaxation, and now form a three-dimensional network."]}, "run_times": {"this_property": ["r²SCAN+U+rVV10 single point with band energies, 5 runs (12 atoms, 200 k-points): from 11 s (bands at 90 k-points) to 15 s (bands at 320 k-points) on 16 vCPUs, summing to 64 s.", "BoltzTraP2, band interpolation and Boltzmann transport (12 atoms, 4 bands, 592 irreducible k-points): 5 s on 4 vCPUs (AMD EPYC).", "Together these used 17 vCPU-minutes."]}}